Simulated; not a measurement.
{"formula": "Ru2Ir3", "space_group": "P2_1/m", "property": "orbital make-up of the electronic states", "method": {"name": "r²SCAN, with Löwdin's projections of the states", "program": "our DFT code", "known_error": "In our tests on 61 crystals, our DFT code and VASP agreed within 0.05 eV on a centre and 1 point on a share nine times in ten, but another choice of orbitals often changes a share by 10 to 60% of itself, and typically moves a centre by 0.1 eV, or by 0.3 for an early metal's d and 0.7 for a metal's p."}, "notes": ["Our DFT code projects the states on free atoms' orbitals, made orthogonal by Löwdin's method, and our own script averages over energy, so counts and shares are approximate.", "A shell's centre is the mean energy of the middle 80% of its filled states, over all its element's atoms, and its marks are the means around their 10% and 90% points. Its count includes its share of the bonds, so a formally empty shell has one too.", "Energies are from the Fermi level, and states are counted down to −12 eV. A shell may have gaps between its marks, so its centre is a mean and needn't be a level. Weight in a distant band can pull a mark far out, and the centre too.", "Densities of states are of both spins, and are converged to about 5%, except beside narrow peaks and in dips. Those at the Fermi level are averaged over about 0.1 eV, so beside a steep edge they take in its tail.", "The rest of the states lies in shells that aren't named, such as most elements' outer s, or in no orbital, as between the atoms. Most metals' empty p shells aren't projected on, so their neighbours' counts and shares take in part of that weight.", "These states are calculated without spin–orbit coupling, which would split Ir 5d."], "caution": "The crystal's structure or ground state is in some doubt; see the notes after the results.", "structure": {"cell": {"a": 4.72, "b": 4.329, "c": 7.217, "beta": 109.13}, "sites": [["Ru", "2e", 0.1655, 0.25, 0.5002], ["Ru", "2e", 0.7654, 0.25, 0.6966], ["Ir", "2e", 0.3661, 0.25, 0.8973], ["Ir", "2e", 0.5672, 0.25, 0.3038], ["Ir", "2e", 0.9687, 0.25, 0.1016]], "relaxed_in": "r²SCAN", "starting_structure": "a calculated one from the Alexandria database"}, "values": {"filled_shells": {"Ru 4d": {"electrons_per_atom": 7.2, "centre_eV": -3.52, "lower_mark_eV": -6.4, "upper_mark_eV": -0.9}, "Ir 5d": {"electrons_per_atom": 7.8, "centre_eV": -4.16, "lower_mark_eV": -6.9, "upper_mark_eV": -1.1}}, "states_at_the_fermi_level_per_eV_per_atom": 0.97, "mean_states_per_eV_per_atom_in_ranges_from_the_fermi_level": {"−1.5 to 0 eV": 0.77, "−0.3 to 0 eV": 0.85, "0 to 0.3 eV": 1.05, "0 to 1.5 eV": 1.32}, "shares_at_the_fermi_level_percent": {"Ir 5d": 55, "Ru 4d": 41, "the rest": 5}, "states_at_the_fermi_level_per_eV_per_atom_of_its_element": {"Ru 4d": 0.99, "Ir 5d": 0.88}}, "ground_state": {"method": "r²SCAN", "program": "our DFT code", "energy_above_hull_meV_per_atom": 29, "magnetic_order": "none"}, "notes_on_the_results": {"notes": ["Within 1.5 eV of the Fermi level the density of states, per eV and atom and averaged over about 0.1 eV, is highest (1.76) at +0.95 eV. It stays above half of that from −0.08 to +1.38 eV. Within 1.5 eV of the Fermi level it is lowest (0.38) at the upper end of that range.", "The remaining notes are on the crystal's structure and ground state.", "Another structure of this formula, one from Alexandria in space group C2/c, lies 12 meV per atom below the crystal."]}, "run_times": {"this_property": ["Our DFT code, r²SCAN single point with density of states (10 atoms, 320 k-points, 2,250-point k-mesh for the density of states): 40 s on 16 vCPUs (AMD EPYC)."]}}